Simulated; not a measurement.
{"formula": "Ta7Fe3B8", "space_group": "P6/mmm", "property": "magnetic ground state among collinear orders", "method": {"name": "r²SCAN", "program": "dft", "known_error": "On metals of V to Ni other than oxides and halides in our tests, it told rightly whether a magnet has a net moment or is an antiferromagnet in 82 of 96, made strong magnets' net moments 14% too large on average, and gave moments to 13 of 22 that have no magnetic order. Its competing phases and elements may have used any of our builds. Put on one zero, their energies agreed within 0.13 meV per atom in nine of ten, but about one magnetic run in fifty ended in another state."}, "notes": ["The moments are spins alone, and a site's is that within a sphere whose radius is about 0.4 of its atom's shortest bond.", "The values with spin–orbit coupling rest on a further run, with no atom moved and the spins started along c. All the others leave it out.", "Moments that are too large can reverse the polarisation's sign, as they do in iron.", "In our tests r²SCAN made most magnetic metals' net moments too large, a few by over half. A weak moment can be several times too large, and even a large one may not be real."], "caution": "Some of these results are doubtful; see the notes after them.", "values": {"magnetic_order": "ferrimagnetic", "kind_of_order_is_decided_in_this_method": false, "net_moment_μB_per_formula_unit": 2.01, "magnetisation_T": 0.12, "site_moments_μB": {"Fe": [2.1, -2.16]}, "spin_polarisation_at_fermi_level_percent": -13, "with_spin_orbit": {"sizes_of_spin_moments_μB": {"Fe": 2.11}, "net_spin_moment_μB_per_formula_unit": 2.04}, "without_it_on_the_same_k_points": {"sizes_of_spin_moments_μB": {"Fe": 2.11}, "net_spin_moment_μB_per_formula_unit": 2.05}, "list_of_orders": [{"order": "the ground state's order (spins opposed in none of the Fe–Fe pairs at 3.26 Å and 2/3 at 4.16 Å)", "energy_meV_per_magnetic_atom": -29}, {"order": "parallel spins", "energy_meV_per_magnetic_atom": 0}, {"order": "spins opposed in none of the Fe–Fe pairs at 3.26 Å and 1/3 at 4.16 Å", "energy_meV_per_magnetic_atom": 2.9}, {"order": "spins opposed in all of the Fe–Fe pairs at 3.26 Å and none at 4.16 Å", "energy_meV_per_magnetic_atom": 32}]}, "structure": {"cell": {"a": 8.312, "c": 3.272}, "sites": [["Ta", "1a", 0, 0, 0], ["Ta", "6l", 0.2121, 0.4242, 0], ["Fe", "3g", 0.5, 0, 0.5], ["B", "2d", "1/3", "2/3", 0.5], ["B", "6k", 0.2185, 0, 0.5]], "relaxed_in": "r²SCAN", "starting_structure": "a calculated one from the Open Quantum Materials Database"}, "ground_state": {"method": "r²SCAN", "program": "dft", "energy_above_hull_meV_per_atom": 0}, "notes_on_the_results": {"notes": ["By their coarse meshes of k-points, the list's energies can be several meV off.", "The polarisation is averaged over about 0.1 eV, and is negative since it favours the minority spin.", "The magnetic order is undecided, since most of the net moment is that of Fe spins, alone or in chains or layers, on which the other spins' couplings largely cancel, and no order was obtained that differs only in that these alternate. The values are for the one that ends lowest. Spins are parallel out to 3.27 Å, and opposed in 2/3 of the Fe–Fe pairs at 4.16 Å and in 2/3 at 5.29 Å.", "This is the lowest state found from ten collinear starts. The list's distances and energies, per Fe, are from rougher runs with fewer k-points, on the structure relaxed from parallel spins. With the two compared states relaxed and with the full k-points, this state lies 29 meV per Fe below parallel spins. The list leaves out further states, from +51 up.", "By our own fit to the orders' energies, the couplings compete. So a non-collinear order, which this search leaves out, is likely to be lower."]}}